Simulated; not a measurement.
{"formula": "MgZnSe2", "space_group": "P3m1", "property": "relaxed structure and formation energy", "method": {"name": "r²SCAN", "program": "dft", "known_error": "On compounds other than oxides and halides in our tests, it missed measured formation enthalpies by 0.06 eV per atom and volumes by 1.6% on average. Its competing phases and elements may have used any of our builds. Put on one zero, their energies agreed within 0.13 meV per atom in nine of ten, but about one magnetic run in fifty ended in another state."}, "notes": ["A learned potential took the relaxation's first steps, and DFT finished it. No distortion of lower symmetry was looked for, except any that an order of spins or orbitals brings, so the crystal may be unstable against one.", "The hull is built from a list of measured and predicted phases of these elements, in the same method. Most of those were relaxed by a learned potential and then loosely by DFT, which in a few left the potential's cell as it was.", "A label such as Se1 counts that element's sites, in the structure's order.", "The formation energy is relative to hcp Mg, hcp Zn and trigonal Se.", "The gap in r²SCAN is typically 20 to 30% too narrow, by our tests."], "caution": "Some of these results are doubtful; see the notes after them.", "structure": {"cell": {"a": 3.982, "c": 6.545}, "sites": [["Mg", "1a", 0, 0, 0], ["Zn", "1b", "1/3", "2/3", 0.4677], ["Se", "1b", "1/3", "2/3", 0.8312], ["Se", "1c", "2/3", "1/3", 0.311]], "relaxed_in": "r²SCAN", "before_relaxation": {"source": "a calculated one from the Alexandria database", "space_group": "P3m1", "cell": {"a": 4.024, "c": 6.603}, "sites": [["Mg", "1a", 0, 0, 0], ["Zn", "1b", "1/3", "2/3", 0.4681], ["Se", "1b", "1/3", "2/3", 0.8336], ["Se", "1c", "2/3", "1/3", 0.3102]]}}, "values": {"formation_energy_eV_per_atom": -1.067, "energy_above_hull_meV_per_atom": 95, "cohesive_energy_eV_per_atom": 3.13, "band_gap_eV": 1.95, "gap_is_direct": true, "least_direct_gap_eV": 1.95, "density_g_per_cm3": 4.57, "volume_Å3_per_atom": 22.47, "magnetic_order": "none", "dimensions_of_bonding": 3, "is_polar": true, "nearest_neighbours_Å": {"Zn–Se": 2.38, "Mg–Se": 2.55}, "neighbours": {"Mg": "6 Se (3 at 2.55 and 3 at 3.07 Å) [MgSe₆ octahedron, uneven bonds, angles 81 to 103°]", "Zn": "4 Se (1 at 2.38 and 3 at 2.52 Å) [ZnSe₄ tetrahedron, angles 105 to 114°]", "Se1": "1 Zn at 2.38 Å and 3 Mg at 2.55 Å", "Se2": "3 Zn at 2.52 Å and 3 Mg at 3.07 Å"}, "shortest_distances_of_other_pairs_Å": {"Mg–Zn": 3.83, "Mg–Mg": 3.98, "Zn–Zn": 3.98}, "lowest_mixture_of_other_formulas": [{"formula": "MgSe", "space_group": "P6_3mc", "share_of_atoms": 0.5, "formation_energy_eV_per_atom": -1.473, "structure_is_from": "the Materials Project"}, {"formula": "ZnSe", "space_group": "F-43m", "share_of_atoms": 0.5, "formation_energy_eV_per_atom": -0.851, "structure_is_from": "the Materials Project"}], "energy_above_that_mixture_meV_per_atom": 95}, "notes_on_the_results": {"notes": ["In a separate calculation of its elastic constants at 0 K, a strain lowered the structure's energy, so it came out mechanically unstable. These values are for it undistorted.", "Through its 6 Se, Mg shares edges with 6 Mg and 3 Zn, and corners with 6 Zn. Through its 4 Se, Zn shares edges with 3 Mg, and corners with 6 Mg and 6 Zn (Zn–Se–Zn 105°).", "Another structure of this formula, one from Alexandria in space group Pna2_1, lies 82 meV per atom below the crystal. That structure has a formation energy of −1.149 eV per atom and 24.6 Å³ per atom, and is listed with 16 atoms in its primitive cell. On its own mesh of k-points, that structure's gap is 2.6 eV in r²SCAN.", "The MgSe in the mixture lies 11 meV per atom below a measured form, which is in space group Fm-3m (COD 9008673).", "No moments survive from a start with parallel spins.", "The band gap is direct, at Γ."]}, "run_times": {"relaxation_and_ground_state": ["The learned potential PET-MAD, first guess at the structure, which DFT may not use (4 atoms): 20 s on 4 vCPUs (AMD EPYC).", "r²SCAN single point (4 atoms, 144 k-points, spin-polarised): 11 s on 4 vCPUs (AMD EPYC).", "r²SCAN relaxation, 3 runs (4 atoms, 4 steps): from 10 s (144 k-points) to 12 s (450 k-points) on 4 vCPUs (AMD EPYC), summing to 34 s.", "r²SCAN single point with band energies, 2 runs (4 atoms, 144 k-points): 6 s (bands at 3 k-points) and 12 s (bands at 99 k-points) on 4 vCPUs (AMD EPYC).", "Together these used 5.5 vCPU-minutes."]}}